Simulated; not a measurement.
{"formula": "Ca2GaN", "space_group": "P2_1/m", "property": "orbital make-up of the electronic states", "method": {"name": "r²SCAN, with Löwdin's projections of the states", "program": "our DFT code", "known_error": "In our tests on 61 crystals, our DFT code and VASP agreed within 0.05 eV on a centre and 1 point on a share nine times in ten, but another choice of orbitals often changes a share by 10 to 60% of itself, and typically moves a centre by 0.1 eV, or by 0.3 for an early metal's d and 0.7 for a metal's p."}, "notes": ["Our DFT code projects the states on free atoms' orbitals, made orthogonal by Löwdin's method, and our own script averages over energy, so counts and shares are approximate.", "A shell's centre is the mean energy of the middle 80% of its filled states, over all its element's atoms, and its marks are the means around their 10% and 90% points. Its count includes its share of the bonds, so a formally empty shell has one too.", "What a shell has below the lowest energy that is counted, as in the 2s bands of N, O and F, is left out, so its count can be short.", "Energies are from the Fermi level, and states are counted down to −12 eV, or −17 for Ga 4s. A shell may have gaps between its marks, so its centre is a mean and needn't be a level. Weight in a distant band can pull a mark far out, and the centre too.", "Densities of states are of both spins, and are converged to about 5%, except beside narrow peaks and in dips. Those at the Fermi level are averaged over about 0.1 eV, so beside a steep edge they take in its tail.", "The rest of the states lies in shells that aren't named, such as most elements' outer s, or in no orbital, as between the atoms. Most metals' empty p shells aren't projected on, so their neighbours' counts and shares take in part of that weight.", "The empty d shell of Ca is projected on for the shares, and not for the counts.", "The d shell of Ca is wide enough to take in part of the neighbours' states, so its weight at the Fermi level can be too high."], "caution": "The crystal's structure or ground state is in some doubt; see the notes after the results.", "structure": {"cell": {"a": 6.197, "b": 3.615, "c": 8.204, "beta": 106.52}, "sites": [["Ca", "2e", 0.1384, 0.25, 0.1621], ["Ca", "2e", 0.3533, 0.25, 0.8467], ["Ga", "2e", 0.8578, 0.25, 0.4941], ["N", "2e", 0.7471, 0.25, 0.9887]], "relaxed_in": "r²SCAN", "starting_structure": "a calculated one from the Alexandria database"}, "values": {"filled_shells": {"Ga 4s": {"electrons_per_atom": 1.4, "centre_eV": -5.77, "lower_mark_eV": -8.5, "upper_mark_eV": -2.5}, "Ga 4p": {"electrons_per_atom": 2.3, "centre_eV": -1.91, "lower_mark_eV": -6.0, "upper_mark_eV": -0.3}, "N 2p": {"electrons_per_atom": 4.9, "centre_eV": -1.54, "lower_mark_eV": -2.3, "upper_mark_eV": -1.1}}, "states_at_the_fermi_level_per_eV_per_atom": 0.33, "mean_states_per_eV_per_atom_in_ranges_from_the_fermi_level": {"−1.5 to 0 eV": 0.74, "−0.3 to 0 eV": 0.23, "0 to 0.3 eV": 0.31, "0 to 1.5 eV": 0.28}, "shares_at_the_fermi_level_percent": {"Ga 4p": 63, "Ca 3d": 20, "Ga 4s": 6, "N 2p": 6, "the rest": 5}, "states_at_the_fermi_level_per_eV_per_atom_of_its_element": {"Ca 3d": 0.13, "Ga 4s": 0.08, "Ga 4p": 0.84, "N 2p": 0.075}}, "ground_state": {"method": "r²SCAN", "program": "our DFT code", "energy_above_hull_meV_per_atom": 101, "magnetic_order": "none"}, "notes_on_the_results": {"notes": ["Within 1.5 eV of the Fermi level the density of states, per eV and atom and averaged over about 0.1 eV, is highest (2.16) at −1.20 eV. It stays above half of that from −1.48 to −1.07 eV. Within 1.5 eV of the Fermi level it is lowest (0.17) at −0.25 eV.", "The remaining notes are on the crystal's structure and ground state.", "Another structure of this formula, one built by analogy with a form of Ca₂InN, in space group Cmcm, lies 45 meV per atom below the crystal."]}, "run_times": {"this_property": ["Our DFT code, r²SCAN single point with density of states, 2 runs (8 atoms, 300 k-points, 1,782-point k-mesh for the density of states): 34 to 55 s each on 16 vCPUs (Intel Xeon).", "Of these, the runs added for the analysis of the shells (methods run: r²SCAN) used 9.1 vCPU-minutes.", "Of these, the runs added for the analysis of the Fermi level (methods run: r²SCAN) used 15 vCPU-minutes.", "A calculation may also rest on runs that weren't added for it."]}}